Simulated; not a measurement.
{"formula": "Li3PO4", "space_group": "Pmn2_1", "property": "lattice thermal conductivity", "of": {"temperature_K": 600}, "method": {"name": "the phonons' Boltzmann equation with three-phonon, four-phonon and isotope scattering, and wave-like tunnelling between branches, on forces from r²SCAN", "program": "The DFT code, phono3py 4.13 and FourPhonon 1.3, with our own scripts for the force constants", "known_error": "In our test of r²SCAN near 300 K on 44 crystals that are bonded in three dimensions, it lay typically 13% above single crystals' measured values and 50% above polycrystals', and one in ten was off by a factor of 2."}, "notes": ["The conductivity is a mean over directions, for the perfect lattice as it is at 0 K, whether or not that survives to this temperature.", "The force constants were fitted to the forces in 86 randomly displaced supercells, with Born charges found by perturbation theory with r²SCAN.", "The strongest bonds set the cubic forces' share, which says little of a loosely held atom.", "The carriers' medians are weighted by the heat that each mode carries, and that of the free path needn't be the product of the other two. These medians follow whichever modes still carry the heat, so more scattering can raise them.", "Branches are counted from the lowest at each wavevector.", "The phonons' mesh has 441 wavevectors, and a listed mode's share of the heat is that of all its equivalent wavevectors together. The modes nearest Γ also stand for the longer waves that the mesh misses, so their shares, and those of the lowest frequencies, depend on the mesh.", "Tunnelling between branches is in the conductivity, and is left out of the shares of the heat and of the medians.", "An element's sites are numbered in the order in which the structure lists them.", "Wavevectors q are in the reciprocal axes of the conventional cell.", "The remaining notes are on the crystal's structure and ground state.", "The gap in r²SCAN is typically 20 to 30% too narrow, by our tests."], "structure": {"cell": {"a": 6.086, "b": 5.213, "c": 4.83}, "sites": [["Li", "2a", 0, 0.1581, 0], ["Li", "4b", 0.2473, 0.3272, 0.5009], ["P", "2a", 0, 0.8254, 0.509], ["O", "2a", 0, 0.1065, 0.4072], ["O", "2a", 0, 0.8198, 0.8285], ["O", "4b", 0.2082, 0.6865, 0.4026]], "relaxed_in": "r²SCAN", "starting_structure": "a measured one from the Crystallography Open Database"}, "values": {"conductivity_W_per_m_K": 7.3, "conductivity_by_axis_W_per_m_K": {"a": 7.1, "b": 5.9, "c": 8.8}, "isotopically_pure_conductivity_W_per_m_K": 7.3, "conductivity_in_100_nm_grains_W_per_m_K": 5.7, "conductivity_by_axis_within_one_100_nm_grain_W_per_m_K": {"a": 5.7, "b": 4.5, "c": 6.9}, "frequency_below_which_heat_is_carried_in_100_nm_grains_cm-1": {"50%": 110, "90%": 228}, "percent_of_heat_by_the_lowest_three_branches_in_100_nm_grains": 78, "lattice_thermal_diffusivity_mm2_per_s": 1.9, "isochoric_heat_capacity_MJ_per_m3_K": 3.76, "heat_carriers": {"median_free_path_nm": 21, "median_speed_km_per_s": 4.0, "median_lifetime_ps": 5.0, "percent_of_heat_capacity_that_carries_half_the_heat": 1.1}, "frequency_below_which_heat_is_carried_cm-1": {"50%": 99, "90%": 200}, "percent_of_heat_by_frequency_cm-1": {"0 to 50": 15, "50 to 100": 36, "100 to 150": 31, "150 to 200": 8, "200 to 250": 4, "250 to 300": 2, "over 300": 4}, "percent_of_heat_by_branch": {"1": 34, "2": 29, "3": 20, "4": 4, "5": 2, "6": 1, "7 to 48": 11}, "modes_that_carry_the_most_heat": [{"branch": 1, "at": "q = (0, 0, 1/9)", "equivalent_wavevectors": 2, "frequency_cm-1": 31, "speed_km_per_s": 4.0, "lifetime_ps": 51, "percent_of_heat": 2.5}, {"branch": 3, "at": "q = (1/7, 1/7, 1/9)", "equivalent_wavevectors": 8, "frequency_cm-1": 104, "speed_km_per_s": 6.7, "lifetime_ps": 4.2, "percent_of_heat": 2.0}, {"branch": 2, "at": "q = (0, 0, 1/9)", "equivalent_wavevectors": 2, "frequency_cm-1": 34, "speed_km_per_s": 4.4, "lifetime_ps": 32, "percent_of_heat": 1.9}, {"branch": 3, "at": "q = (1/7, 0, 1/9)", "equivalent_wavevectors": 4, "frequency_cm-1": 82, "speed_km_per_s": 7.2, "lifetime_ps": 6.5, "percent_of_heat": 1.9}, {"branch": 3, "at": "q = (0, 1/7, 1/9)", "equivalent_wavevectors": 4, "frequency_cm-1": 85, "speed_km_per_s": 6.8, "lifetime_ps": 6.6, "percent_of_heat": 1.9}, {"branch": 1, "at": "q = (1/7, 0, 1/9)", "equivalent_wavevectors": 4, "frequency_cm-1": 45, "speed_km_per_s": 4.3, "lifetime_ps": 18, "percent_of_heat": 1.9}, {"branch": 1, "at": "q = (0, 1/7, 1/9)", "equivalent_wavevectors": 4, "frequency_cm-1": 51, "speed_km_per_s": 4.1, "lifetime_ps": 17, "percent_of_heat": 1.8}, {"branch": 2, "at": "q = (1/7, 1/7, 1/9)", "equivalent_wavevectors": 8, "frequency_cm-1": 61, "speed_km_per_s": 4.4, "lifetime_ps": 8.7, "percent_of_heat": 1.8}], "heat_capacity_weighted_anharmonic_linewidth_percent_of_frequency": 2.9, "cubic_forces_at_classical_thermal_displacements_percent_of_harmonic": 21, "four_phonon_percent_of_heat_carrying_phonons_scattering": 12, "tunnelling_percent_of_conductivity": 10}, "ground_state": {"method": "r²SCAN", "program": "dft", "energy_above_hull_meV_per_atom": 0, "magnetic_order": "none"}, "notes_on_the_results": {"notes": ["The conductivity would be 14% higher without four-phonon scattering, and unchanged in the relaxation-time approximation.", "Our own correction for the longest sound waves, which phono3py's mesh samples poorly, gives 12% of the conductivity.", "The grains' walls are taken to scatter every phonon. The conductivity in grains includes 0.75 W/(m K) of tunnelling, which was calculated again with the walls' scattering added to the modes' widths. The values by axis within one grain include tunnelling.", "Tunnelling isn't calculated again for the mean values without four-phonon scattering and with one isotope of each element, but is held at 0.75 W/(m K).", "By the fitted force constants, the lowest optical mode at Γ is 164 cm⁻¹, moving the atoms mostly along a, with 69% of its kinetic energy on O (68% on O3) and 22% on P; and the lowest mode of the waves that double the cell, at q = (0, 1/2, 0), is 97 cm⁻¹, moving the atoms mostly along a, with 57% of its kinetic energy on O (33% on O3 and 13% on O1), 28% on P and 14% on Li. A mode can be low because its atoms are heavy, so these shares needn't show which atom is held most loosely.", "A separate calculation of its harmonic spectrum, by frozen waves, found no imaginary mode at its own wavevectors."]}, "run_times": {"this_property": ["Drawing of randomly displaced supercells: 3 s on 4 vCPUs (AMD EPYC).", "r²SCAN single point, 52 runs: from 4 s (64 atoms, 2×2×2 k-mesh) to 12 s (80 atoms, 2×2×2 k-mesh) on 16 vCPUs (AMD EPYC), summing to 6.7 min.", "r²SCAN single point, 38 runs: from 9 s (64 atoms, 3 k-points) to 16 s (80 atoms, 4 k-points) on 4 vCPUs (AMD EPYC), summing to 7.5 min.", "r²SCAN DFPT permittivity and Born charges with their ground state (16 atoms, 72 k-points, further k-points of its own for the field's response): 19 s on 4 vCPUs (Intel Xeon 6975P-C).", "phono3py and FourPhonon, phonon Boltzmann transport with three-phonon scattering and randomly sampled four-phonon processes, after a fit of force constants to given forces (16 atoms, 441 three-phonon q-points): 3.9 min on 16 vCPUs (AMD EPYC).", "Together these used 3.3 vCPU-hours."]}}